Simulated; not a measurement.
{"series": "Guests put into the same voids of amorphous W₅₀Si₂₀N₃₀, in which only the guest changes", "guest": "Sn", "host": "amorphous W₅₀Si₂₀N₃₀", "what": "One extra Sn atom, put in turn into each cell's roomiest void and the roomiest that lies 4.5 Å or more from that, and the lowest way that was found out of the place in which it comes to rest. That can be the site of a host atom, which it has pushed away. These are single hops, often uphill or with neighbours moving too, and not a path across the film.", "method": "Plane-wave PAW DFT in our DFT code, in neutral cells at the host's own lattice, with a Gaussian smearing of 0.1 eV and no vibrational terms. r²SCAN relaxed the atoms to about 0.025 eV/Å, and ran climbing-image elastic bands to 0.06, at the one k-point (¼, ¼, ¼) and without the program's default test that a top has only one unstable direction. Its energies are single points with a search for lower electronic states, on a shifted 2×2×2 mesh, with a smooth cutoff centred on 510 eV, and are extrapolated to no smearing. PBEsol and RPBE have the same structures, scaled to the host's volume in that functional, with no relaxation or search of their own, so a very low barrier can come out negative. They start from r²SCAN's state, or for a foreign guest from V to Ni afresh, with a moment on it.", "search": "The learned potential PET-MAD-S 1.6 let the guest fall, up to six times, to any lower state that it found within 2 Å or behind a barrier under 0.3 eV. It then pulled it in up to 16 directions until it rested in a well 2 Å or more away, and relaxed up to six of those paths. r²SCAN ran up to four of the lowest. From r²SCAN's start, another learned potential then made bands to up to 32 points around the guest, and r²SCAN ran up to three of the lowest. Where r²SCAN met a lower start, both searches proposed again from there, for up to six rounds in all. r²SCAN's lowest band from the last start that moves the guest 1.8 Å or more is given, with any that ends in a well preferred. In 1 of the voids a like guest's result pointed to a much lower path or site, so its path, or its whole structure with this guest in its place, was tried too, with more rounds from any lower start. ", "definitions": "The solution energy is the cell's with the guest, less the host's and that of an atom of the guest's element. Where the host relaxed to a lower state once the guest was taken out, that state is the reference (host_settled_by_eV). The barrier is the path's top over its start, and the top over the element is the sum of those two. Any settling of the glass along the path counts in its top and end. Where the guest's resting place includes the chief moves of a still lower state, which the same cell reached once a guest was taken out in another run, that one is the reference (host_settled_in_another_run_by_eV). An element's reference is its crystal, relaxed in each functional: white (β) Sn. A rate is (kT/h) exp(−barrier/kT), with that prefactor assumed, for a guest that is already at the start. It ignores the hop back, and so is no rate of diffusion. Neighbours lie within 0.45 Å of the sum of the two covalent radii. Charges and volumes are Bader's, and are null where the program warned of unstable basins at or beside the guest, and for Be, whose charges proved erratic. Moments are Hirshfeld's, and in a host that is otherwise no magnet a small one on the cell alone may be an artefact. atoms_near lists those within 3.6 Å of the guest, by their x, y and z from it in Å. band is at the one k-point, and gives each image's distance of the guest from its start in Å, and its energy in eV. Of the other bands, an unfinished one was usually stopped as too high, so its top is no saddle, and one to no well ends under 0.05 eV below its top. band's_warnings are the program's own codes. estimated_change_at_a_relaxed_volume_eV comes from the pressures and the bulk modulus, and isn't included in any value.", "lab_check": "This missed its check. It rests on three loose measurements of Cu's activation energy, with a mark of 25% on average. The last probably includes the energy of solution, and our mean top over the element is 58% under it. We found no value that we could use for amorphous Ta–N, Ta–Si–N, Ti–Si–N, W–N or a carbide. In 32 scored cases in metallic glasses the same barrier was on average 53% off, and too low in all. So these single hops' barriers and rates shouldn't be taken for those of long-range diffusion. No solution energy was checked.", "known_errors": "Sites differ, so in nitrides and carbides a case's mean solution energy has a standard error of about 0.24 eV (34% of its typical size), and its mean barrier one of 0.23 eV (18%). In other hosts those are 0.16 eV (26%) and 0.18 eV (16%). A missed path leaves a barrier too high, and a missed site leaves a solution energy too high and usually its barrier too low. A settling of the glass that no run exposed counts as binding, and leaves a solution energy too low. The later rounds of the search lowered the first round's top by over 0.1 eV in 161 of 791 voids. In 5% of hops the motion across the top is chiefly the host's, so the barrier of the guest's own step may differ. In 15 cases, a search twice as hard from another seed moved 90 solution energies by a mean of 0.24 eV (31% of their mean size): 22 down and 14 up by over 0.1 eV, and at worst by 2.0. It moved 88 barriers by a mean of 0.29 eV (22% of their mean size): 22 down and 24 up by over 0.1 eV, and at worst by 2.5. It moved those 15 cases' mean barriers by a mean of 0.16 eV (12% of their mean size). Going from the one k-point to the mesh moved 1309 barriers of voids and vacancies by a mean of 0.05 eV (5% of their mean size), and a 3×3×3 mesh then moved 16 voids' barriers by a mean of 0.02 eV (1% of their mean size). VASP's r²SCAN, on the same structures, differed from 23 barriers by a mean of 0.005 eV (0.5% of their mean size). The test of a top's order left 13 voids' barriers unchanged, 12 of them in metallic glasses. Three more, in trial cells of nitrides, gave no comparison, as the repeat found a lower start. No larger cell was tried.", "note": "These cells have only 0.4 to 0.9 N beside each Si, against 2.2 to 3.2 in our W–Si–N glasses with more N. So fast a quench may leave too few Si–N bonds, and the effect on these values is untested.", "the_host": {"cells": "3 periodic cells with no surface, chosen from four or five for a low energy and no strong Bragg peak, though so small a cell can be partly ordered or demixed. Learned potentials quenched them from the melt (NEP89, under 1 GPa, at about 8 and 30 K/ps; PET-MAD-S 1.6 at about 200 K/ps), with springs to keep hot anions from pairing. The learned PET-MAD-S 1.6 annealed each briefly and kept whichever of 340 or more local disturbances, swaps of unlike atoms among them, lowered it, and r²SCAN relaxed it to about zero stress. Such a glass can still settle further, and a deposited film can be more porous, less pure or crystalline.", "atoms_in_a_cell": {"N": 33, "Si": 22, "W": 55}, "in_r²SCAN_without_spin": {"density_g_cm3": 13.04, "one_cell's_rough_bulk_modulus_GPa": 250, "states_at_the_Fermi_level_per_eV_and_atom": 0.35, "mean_Bader_charges_e": {"N": -1.6, "Si": 0.22, "W": 0.87}}}, "over_the_voids": {"solution_energy_eV": {"count": 6, "mean": {"r²SCAN": 1.54, "PBEsol": 1.13, "RPBE": 1.52}, "r²SCAN's_range": [0.82, 2.24], "r²SCAN's_standard_error": 0.27, "methods'_agreement_beyond_0.05_eV": {"on_each_member's_sign": {"agree": 6, "disagree": 0}, "on_each_pair's_order": {"agree": 11, "disagree": 3, "too_close_to_tell": 1}}}, "barrier_eV": {"count": 6, "mean": {"r²SCAN": 1.89, "PBEsol": 1.89, "RPBE": 1.79}, "r²SCAN's_range": [1.02, 2.73], "r²SCAN's_standard_error": 0.28, "methods'_agreement_beyond_0.05_eV": {"on_each_member's_sign": {"agree": 6, "disagree": 0}, "on_each_pair's_order": {"agree": 12, "disagree": 2, "too_close_to_tell": 1}}}, "top_over_the_element_eV": {"count": 6, "mean": {"r²SCAN": 3.43, "PBEsol": 3.02, "RPBE": 3.31}, "r²SCAN's_range": [2.02, 4.77], "r²SCAN's_standard_error": 0.5, "methods'_agreement_beyond_0.05_eV": {"on_each_member's_sign": {"agree": 6, "disagree": 0}, "on_each_pair's_order": {"agree": 14, "disagree": 0, "too_close_to_tell": 1}}}}, "voids": [{"cell": 1, "solution_energy_eV": {"r²SCAN": 2.24, "PBEsol": 1.5, "RPBE": 2.1}, "barrier_eV": {"r²SCAN": 2.29, "PBEsol": 2.38, "RPBE": 2.09}, "top_over_the_element_eV": {"r²SCAN": 4.53, "PBEsol": 3.88, "RPBE": 4.19}, "end_over_start_eV": {"r²SCAN": 2.23, "PBEsol": 2.24, "RPBE": 2.1}, "log10_of_the_hop's_rate_per_s": {"100 °C": {"r²SCAN": -18.1, "PBEsol": -19.3, "RPBE": -15.3, "spread": 4.0}, "400 °C": {"r²SCAN": -4.0, "PBEsol": -4.7, "RPBE": -2.5, "spread": 2.2}}, "in_r²SCAN": {"start's_distance_from_the_void_Å": 0.8, "at_the_start": {"neighbours": {"Si": {"count": 3, "shortest_Å": 2.61, "mean_Å": 2.72}, "W": {"count": 7, "shortest_Å": 2.71, "mean_Å": 3.0}}, "charge_e": 0.24, "volume_Å³": 17.5, "moment_μB": 0.0, "atoms_near": "Si 0.62 2.15 1.35; Si -2.13 1.44 -0.57; N 1.39 -0.79 2.17; W -1.38 0.02 -2.34; N 0.62 -2.52 -0.98; W -1.23 -2.48 0.11; W 1.81 -2.04 0.61; Si 1.33 1.12 -2.35; W -0.43 0.15 2.91; W 2.64 1.33 -0.18; N 3.18 -0.59 0.06; W 0.58 -1.68 -2.85; W -2.03 2.06 1.90; W -3.38 -0.59 0.71"}, "host_atoms_displaced_over_1_Å_at_the_start": {"Si": 1}, "rise_in_the_cell's_pressure_on_insertion_GPa": 2.54, "estimated_change_at_a_relaxed_volume_eV": {"solution_energy": -0.1, "barrier": -0.29}, "at_the_top": {"neighbours": {"Si": {"count": 1, "shortest_Å": 2.92, "mean_Å": 2.92}, "W": {"count": 7, "shortest_Å": 2.6, "mean_Å": 2.98}}, "charge_e": 0.31, "volume_Å³": 19.0, "moment_μB": 0.0, "atoms_near": "N 2.19 0.44 1.25; W 0.51 -1.30 -2.20; W -2.53 0.77 0.29; W 0.72 1.39 2.32; W -1.73 -1.11 1.97; Si -0.76 2.56 -1.16; N 2.41 -0.90 -1.70; Si -1.71 -0.24 -2.58; N -0.50 -0.11 3.16; W -0.83 -3.10 0.53; Si 1.65 -2.52 1.29; W 0.08 1.34 -3.05; W 3.26 -0.81 0.11; W -0.81 3.18 1.24; N -3.13 0.09 -1.63"}, "moving_most_across_the_top": "the guest", "at_the_end": {"neighbours": {"Si": {"count": 1, "shortest_Å": 2.83, "mean_Å": 2.83}, "W": {"count": 7, "shortest_Å": 2.6, "mean_Å": 2.92}}, "charge_e": 0.09, "volume_Å³": 19.3, "moment_μB": 0.0}, "jump_Å": 2.6, "neighbours_left_behind": 7, "other_atoms_that_moved_over_1_Å": ["W 1.8"], "band": [[0.0, 0.0], [0.3, 0.21], [0.6, 0.86], [0.9, 1.74], [1.1, 2.22], [1.5, 2.26], [2.0, 2.36], [2.4, 2.31], [2.6, 2.26]], "other_bands'_tops_eV": ["2.36", "2.36", "3.14 (unfinished)", "3.66 (unfinished)"], "proposed_paths_that_gave_no_band": 1, "moved_with_spin": false, "rise_in_the_cell's_pressure_from_start_to_top_GPa": 2.32}}, {"cell": 1, "solution_energy_eV": {"r²SCAN": 0.93, "PBEsol": 1.07, "RPBE": 1.01}, "barrier_eV": {"r²SCAN": 1.09, "PBEsol": 0.83, "RPBE": 0.92}, "top_over_the_element_eV": {"r²SCAN": 2.02, "PBEsol": 1.9, "RPBE": 1.93}, "end_over_start_eV": {"r²SCAN": 0.85, "PBEsol": 0.67, "RPBE": 0.67}, "log10_of_the_hop's_rate_per_s": {"100 °C": {"r²SCAN": -1.9, "PBEsol": 1.6, "RPBE": 0.4, "spread": 3.5}, "400 °C": {"r²SCAN": 5.0, "PBEsol": 6.9, "RPBE": 6.2, "spread": 1.9}}, "host_settled_in_another_run_by_eV": {"r²SCAN": 1.07}, "in_r²SCAN": {"start's_distance_from_the_void_Å": 0.3, "at_the_start": {"neighbours": {"N": {"count": 1, "shortest_Å": 2.36, "mean_Å": 2.36}, "Si": {"count": 1, "shortest_Å": 2.86, "mean_Å": 2.86}, "W": {"count": 6, "shortest_Å": 2.7, "mean_Å": 2.97}}, "charge_e": 0.37, "volume_Å³": 19.2, "moment_μB": 0.0, "atoms_near": "N 2.05 1.12 0.33; W -1.29 -1.76 1.59; W -1.47 0.49 -2.26; W 2.70 -0.55 -0.62; Si -1.40 2.49 0.18; N 1.67 -2.32 -0.83; N -0.97 2.36 -1.58; Si 0.11 1.07 2.81; N -2.60 -0.25 1.61; W 0.99 2.67 1.13; Si 1.49 0.26 -2.77; W -0.24 -3.15 -0.64; W 1.62 -2.57 1.22; N -3.15 0.03 -1.29"}, "host_atoms_displaced_over_1_Å_at_the_start": {"N": 4, "Si": 3, "W": 1}, "rise_in_the_cell's_pressure_on_insertion_GPa": 4.49, "estimated_change_at_a_relaxed_volume_eV": {"solution_energy": -0.34, "barrier": -0.11}, "at_the_top": {"neighbours": {"Si": {"count": 2, "shortest_Å": 2.78, "mean_Å": 2.85}, "W": {"count": 5, "shortest_Å": 2.7, "mean_Å": 3.01}}, "charge_e": 0.37, "volume_Å³": 21.3, "moment_μB": 0.0, "atoms_near": "N -1.73 -1.44 1.30; W -0.53 -0.76 -2.54; W 1.96 1.55 1.11; N 2.76 -0.03 0.08; Si 1.00 -0.27 2.58; Si 0.84 2.65 -0.88; W -2.93 -0.05 0.20; N -2.28 -1.18 -1.52; N 0.51 1.01 -2.82; Si -2.03 0.83 2.28; W -0.40 -2.91 1.34; N -0.69 0.19 3.33; W -0.36 2.82 1.95"}, "moving_most_across_the_top": "the guest", "at_the_end": {"neighbours": {"Si": {"count": 2, "shortest_Å": 2.53, "mean_Å": 2.69}, "W": {"count": 6, "shortest_Å": 2.72, "mean_Å": 2.93}}, "charge_e": 0.11, "volume_Å³": 20.8, "moment_μB": 0.0}, "jump_Å": 2.69, "neighbours_left_behind": 5, "other_atoms_that_moved_over_1_Å": ["Si 2.4", "N 1.2", "W 1.2"], "band": [[0.0, 0.0], [0.1, 0.28], [0.2, 0.27], [0.2, 0.72], [0.4, 1.16], [0.4, 1.16], [0.5, 1.09], [0.8, 1.12], [1.5], [2.4, 1.22], [2.7, 1.08]], "other_bands'_tops_eV": ["3.20 (unfinished)", "3.70 (unfinished)", "5.39 (unfinished)", "1.82 (unfinished)"], "proposed_paths_that_gave_no_band": 1, "moved_with_spin": false, "rise_in_the_cell's_pressure_from_start_to_top_GPa": 0.64}}, {"cell": 2, "solution_energy_eV": {"r²SCAN": 1.09, "PBEsol": 0.76, "RPBE": 1.13}, "barrier_eV": {"r²SCAN": 1.02, "PBEsol": 1.23, "RPBE": 1.03}, "top_over_the_element_eV": {"r²SCAN": 2.11, "PBEsol": 2.0, "RPBE": 2.16}, "end_over_start_eV": {"r²SCAN": 0.48, "PBEsol": 0.74, "RPBE": 0.61}, "log10_of_the_hop's_rate_per_s": {"100 °C": {"r²SCAN": -0.9, "PBEsol": -3.8, "RPBE": -1.0, "spread": 2.9}, "400 °C": {"r²SCAN": 5.5, "PBEsol": 3.9, "RPBE": 5.5, "spread": 1.6}}, "in_r²SCAN": {"start's_distance_from_the_void_Å": 1.3, "at_the_start": {"neighbours": {"Si": {"count": 3, "shortest_Å": 2.65, "mean_Å": 2.72}, "W": {"count": 7, "shortest_Å": 2.75, "mean_Å": 3.06}}, "charge_e": 0.29, "volume_Å³": 18.6, "moment_μB": 0.0}, "host_atoms_displaced_over_1_Å_at_the_start": {"Si": 1}, "rise_in_the_cell's_pressure_on_insertion_GPa": 2.22, "estimated_change_at_a_relaxed_volume_eV": {"solution_energy": -0.09, "barrier": -0.12}, "at_the_top": {"neighbours": {"Si": {"count": 2, "shortest_Å": 2.61, "mean_Å": 2.62}, "W": {"count": 4, "shortest_Å": 2.64, "mean_Å": 2.92}}, "charge_e": 0.28, "volume_Å³": 20.6, "moment_μB": 0.0, "atoms_near": "Si -1.97 1.71 0.04; Si 2.26 -0.51 1.26; W -1.06 -2.26 -0.86; W 1.78 2.01 0.72; N 1.02 -2.61 -1.14; W 0.92 -2.71 0.99; N 2.43 1.48 -1.06; W -0.82 2.22 2.17; Si 0.19 2.25 -2.61; W -2.09 -2.27 1.58; W -3.41 -0.19 -0.66; W 2.02 0.55 -2.82; Si -2.99 0.70 1.79"}, "moving_most_across_the_top": "the guest", "at_the_end": {"neighbours": {"Si": {"count": 2, "shortest_Å": 2.6, "mean_Å": 2.65}, "W": {"count": 6, "shortest_Å": 2.75, "mean_Å": 2.87}}, "charge_e": 0.11, "volume_Å³": 19.9, "moment_μB": 0.0}, "jump_Å": 2.36, "neighbours_left_behind": 6, "other_atoms_that_moved_over_1_Å": ["Si 2.1", "Si 1.7"], "band": [[0.0, 0.0], [0.1, 0.07], [0.1, 0.42], [0.2, 0.8], [0.3, 0.78], [0.5, 0.71], [0.9, 0.8], [1.4, 0.95], [1.8, 0.82], [2.2, 0.58], [2.4, 0.48]], "other_bands'_tops_eV": ["1.96", "1.47 (unfinished)", "2.99 (unfinished)", "3.42 (unfinished)"], "moved_with_spin": false, "rise_in_the_cell's_pressure_from_start_to_top_GPa": 1.13}}, {"cell": 2, "took_the_site_of_a_host_atom": "Si", "solution_energy_eV": {"r²SCAN": 0.82, "PBEsol": 0.34, "RPBE": 0.86}, "barrier_eV": {"r²SCAN": 2.17, "PBEsol": 2.0, "RPBE": 1.93}, "top_over_the_element_eV": {"r²SCAN": 2.99, "PBEsol": 2.34, "RPBE": 2.79}, "end_over_start_eV": {"r²SCAN": 1.9, "PBEsol": 1.8, "RPBE": 1.69}, "log10_of_the_hop's_rate_per_s": {"100 °C": {"r²SCAN": -16.4, "PBEsol": -14.1, "RPBE": -13.2, "spread": 3.2}, "400 °C": {"r²SCAN": -3.1, "PBEsol": -1.8, "RPBE": -1.3, "spread": 1.8}}, "host_settled_in_another_run_by_eV": {"r²SCAN": 0.3}, "in_r²SCAN": {"start's_distance_from_the_void_Å": 2.0, "at_the_start": {"neighbours": {"W": {"count": 7, "shortest_Å": 2.68, "mean_Å": 2.86}}, "charge_e": 0.04, "volume_Å³": 19.4, "moment_μB": 0.0, "atoms_near": "W 0.48 -0.17 2.63; W -1.99 0.83 -1.59; W 1.76 0.98 -1.78; W 2.51 -1.23 0.00; W -1.69 -1.77 -1.61; W 1.88 2.04 0.99; N -0.73 -1.77 2.26; N -2.81 1.01 0.29; N -0.08 -3.02 -0.60; N -1.32 0.80 2.67; Si -0.18 -0.03 -3.13; N -2.50 -1.93 0.11; N -0.10 2.91 1.23; W 0.25 3.17 -0.79"}, "host_atoms_displaced_over_1_Å_at_the_start": {"N": 1, "Si": 1, "W": 1}, "rise_in_the_cell's_pressure_on_insertion_GPa": 2.19, "estimated_change_at_a_relaxed_volume_eV": {"solution_energy": -0.12, "barrier": -0.15}, "at_the_top": {"neighbours": {"Si": {"count": 1, "shortest_Å": 2.77, "mean_Å": 2.77}, "W": {"count": 7, "shortest_Å": 2.57, "mean_Å": 2.96}}, "charge_e": 0.08, "volume_Å³": 21.0, "moment_μB": 0.0, "atoms_near": "W 2.46 0.26 0.71; W -2.18 -0.13 -1.38; N -0.89 -0.27 2.54; N -2.66 -0.38 0.46; Si 2.09 -0.01 -1.83; W 0.40 -2.03 -2.13; W -0.05 -2.04 2.19; W 1.47 2.40 -1.06; Si -0.29 1.59 -2.76; W 0.37 1.26 2.95; W -2.12 2.36 -1.18"}, "moving_most_across_the_top": "the guest", "at_the_end": {"neighbours": {"Si": {"count": 1, "shortest_Å": 2.74, "mean_Å": 2.74}, "W": {"count": 5, "shortest_Å": 2.65, "mean_Å": 2.78}}, "charge_e": 0.04, "volume_Å³": 21.1, "moment_μB": 0.0}, "jump_Å": 2.29, "neighbours_left_behind": 5, "other_atoms_that_moved_over_1_Å": ["N 2.6"], "band": [[0.0, 0.0], [0.1, 0.33], [0.2, 1.35], [0.3, 1.81], [0.3, 1.53], [0.4, 1.53], [0.8, 1.89], [1.5, 2.19], [1.9, 2.05], [2.3, 1.9]], "other_bands'_tops_eV": ["3.08", "3.06 (unfinished)", "4.24 (unfinished)", "3.65 (unfinished)"], "moved_with_spin": false, "rise_in_the_cell's_pressure_from_start_to_top_GPa": 1.31}}, {"cell": 3, "solution_energy_eV": {"r²SCAN": 2.04, "PBEsol": 1.59, "RPBE": 1.9}, "barrier_eV": {"r²SCAN": 2.73, "PBEsol": 2.8, "RPBE": 2.7}, "top_over_the_element_eV": {"r²SCAN": 4.77, "PBEsol": 4.38, "RPBE": 4.6}, "end_over_start_eV": {"r²SCAN": 0.47, "PBEsol": 0.48, "RPBE": 0.43}, "log10_of_the_hop's_rate_per_s": {"100 °C": {"r²SCAN": -24.0, "PBEsol": -24.9, "RPBE": -23.6, "spread": 1.3}, "400 °C": {"r²SCAN": -7.3, "PBEsol": -7.8, "RPBE": -7.1, "spread": 0.7}}, "in_r²SCAN": {"start's_distance_from_the_void_Å": 1.2, "at_the_start": {"neighbours": {"Si": {"count": 2, "shortest_Å": 2.75, "mean_Å": 2.78}, "W": {"count": 7, "shortest_Å": 2.68, "mean_Å": 2.97}}, "charge_e": 0.16, "volume_Å³": 18.7, "moment_μB": 0.0, "atoms_near": "W 0.20 -1.51 -2.21; Si -2.54 -1.07 0.01; N -1.46 1.09 2.11; W -1.11 -0.94 2.39; Si 1.65 -0.53 2.21; W 0.36 2.68 -0.91; W 2.24 1.73 0.78; Si -1.25 2.52 1.09; N 0.87 0.30 -2.87; N 3.08 0.05 0.14; W -1.09 1.09 -2.75; N 1.09 1.91 2.28; W 0.99 -3.01 0.08; W 2.64 0.32 -1.77; N -0.38 -2.73 1.64; N 2.24 -2.08 1.55"}, "host_atoms_displaced_over_1_Å_at_the_start": {"N": 6}, "rise_in_the_cell's_pressure_on_insertion_GPa": 3.11, "estimated_change_at_a_relaxed_volume_eV": {"solution_energy": -0.2, "barrier": -0.03}, "at_the_top": {"neighbours": {"Si": {"count": 3, "shortest_Å": 2.44, "mean_Å": 2.69}, "W": {"count": 7, "shortest_Å": 2.72, "mean_Å": 2.97}}, "charge_e": 0.09, "volume_Å³": 18.8, "moment_μB": 0.0, "atoms_near": "Si 0.48 -2.36 0.41; Si 0.18 2.27 1.46; N 0.00 0.91 2.56; W 0.26 1.00 -2.52; W 1.56 -1.63 -1.78; W -2.68 0.47 -1.00; W -2.04 0.49 2.01; Si -0.99 2.62 -0.79; W 0.30 -1.11 2.83; W 1.77 2.44 -0.56; W -1.36 -1.87 -2.27; N -1.68 0.29 -2.82; N 2.20 0.17 -2.49; N -3.14 1.63 0.60"}, "moving_most_across_the_top": "Si, 2.4 Å from the guest", "at_the_end": {"neighbours": {"Si": {"count": 2, "shortest_Å": 2.65, "mean_Å": 2.8}, "W": {"count": 8, "shortest_Å": 2.73, "mean_Å": 2.92}}, "charge_e": 0.06, "volume_Å³": 18.1, "moment_μB": 0.0}, "jump_Å": 2.37, "neighbours_left_behind": 6, "other_atoms_that_moved_over_1_Å": ["Si 3.0"], "band": [[0.0, 0.0], [0.1, 0.5], [0.2, 1.26], [0.8, 1.94], [1.3, 2.28], [1.4, 2.73], [1.8, 2.24], [2.1, 1.63], [2.3, 1.7], [2.3, 0.98], [2.4, 0.45]], "other_bands'_tops_eV": ["2.88", "3.48 (unfinished)", "5.10 (unfinished)"], "moved_with_spin": false, "rise_in_the_cell's_pressure_from_start_to_top_GPa": 0.24}}, {"cell": 3, "doubts": ["Some of these results are doubtful; see the notes after them."], "solution_energy_eV": {"r²SCAN": 2.09, "PBEsol": 1.52, "RPBE": 2.11}, "barrier_eV": {"r²SCAN": 2.04, "PBEsol": 2.1, "RPBE": 2.06}, "top_over_the_element_eV": {"r²SCAN": 4.14, "PBEsol": 3.62, "RPBE": 4.17}, "end_over_start_eV": {"r²SCAN": 1.71, "PBEsol": 1.5, "RPBE": 1.75}, "log10_of_the_hop's_rate_per_s": {"100 °C": {"r²SCAN": -14.7, "PBEsol": -15.5, "RPBE": -14.9, "spread": 0.8}, "400 °C": {"r²SCAN": -2.2, "PBEsol": -2.6, "RPBE": -2.3, "spread": 0.4}}, "in_r²SCAN": {"start's_distance_from_the_void_Å": 0.6, "at_the_start": {"neighbours": {"Si": {"count": 2, "shortest_Å": 2.71, "mean_Å": 2.76}, "W": {"count": 8, "shortest_Å": 2.6, "mean_Å": 2.9}}, "charge_e": -0.07, "volume_Å³": 18.1, "moment_μB": 0.0, "atoms_near": "W 0.69 -1.61 1.93; W -0.46 -1.13 -2.31; W -1.30 2.26 -0.20; Si 2.21 0.58 1.45; W 0.94 1.25 -2.27; Si -1.80 -1.46 1.58; W 2.47 -1.57 -0.48; N -0.15 2.60 1.46; W -1.21 1.02 2.53; N -2.81 -1.01 0.22; W 1.29 2.91 -0.11; N 1.31 -3.11 0.31; W -3.12 0.28 -1.46"}, "host_atoms_displaced_over_1_Å_at_the_start": {"N": 3, "W": 1}, "rise_in_the_cell's_pressure_on_insertion_GPa": 3.23, "estimated_change_at_a_relaxed_volume_eV": {"solution_energy": -0.21, "barrier": -0.12}, "at_the_top": {"neighbours": {"Si": {"count": 1, "shortest_Å": 2.88, "mean_Å": 2.88}, "W": {"count": 7, "shortest_Å": 2.58, "mean_Å": 2.8}}, "charge_e": -0.06, "volume_Å³": 19.1, "moment_μB": 0.0, "atoms_near": "W 0.47 -1.68 1.90; W -1.52 2.15 -0.28; W -0.49 -1.21 -2.35; W 0.84 1.27 -2.27; W 2.28 -1.55 -0.55; Si -2.01 -1.46 1.46; N -0.29 2.56 1.34; W -1.33 0.96 2.42; W 1.05 3.04 -0.19; N -3.06 -1.03 0.11; Si 2.86 1.37 -0.86; N 1.14 -3.11 0.26; W -3.08 0.18 -1.59"}, "moving_most_across_the_top": "W, 5.0 Å from the guest", "at_the_end": {"neighbours": {"Si": {"count": 1, "shortest_Å": 2.85, "mean_Å": 2.85}, "W": {"count": 11, "shortest_Å": 2.64, "mean_Å": 2.95}}, "charge_e": 0.19, "volume_Å³": 17.3, "moment_μB": 0.0}, "jump_Å": 2.16, "neighbours_left_behind": 4, "other_atoms_that_moved_over_1_Å": ["Si 2.9", "W 1.9"], "band": [[0.0, 0.0], [0.3, 0.5], [0.2, 0.66], [0.1, 1.82], [0.2, 2.06], [0.3, 1.12], [0.5, 1.15], [1.2, 1.26], [1.9, 1.17], [2.1, 1.13], [2.2, 1.61]], "band's_warnings": ["neb_end_point"], "other_bands'_tops_eV": ["2.35 (unfinished)", "2.95 (unfinished)", "2.96 (unfinished)", "3.00 (unfinished)", "3.17 (unfinished)"], "moved_with_spin": false, "rise_in_the_cell's_pressure_from_start_to_top_GPa": 0.86}, "notes_on_the_results": {"doubts": ["The motion across the top is chiefly that of other atoms, so the barrier of the hopping atom's own step may differ."]}}], "run_times": ["a search for paths on the learned potential PET-MAD-S 1.6 (111 atoms): 6,186 s on 16 vCPUs (AMD EPYC).", "r²SCAN relaxations and elastic bands in our DFT code, for a guest in a void, 19 runs (111 atoms): 35 to 140 s each on one H100.", "searches for saddles and their ends with a learned potential, and not DFT, 9 runs (111 atoms): 60 to 143 s each on one shared H100.", "searches for lower electronic states, and single points in r²SCAN, PBEsol and RPBE, in our DFT code, 6 runs (111 atoms): 76 to 86 s each on one H100.", "a search for paths on the learned potential PET-MAD-S 1.6, 3 runs (111 atoms): 1,480 to 1,779 s each on 4 vCPUs (AMD EPYC, Intel Xeon).", "r²SCAN relaxation of an element's crystal in our DFT code (2 atoms): 33 s on 8 vCPUs (AMD EPYC).", "PBEsol relaxation of an element's crystal in our DFT code (2 atoms): 26 s on 8 vCPUs (AMD EPYC).", "RPBE relaxation of an element's crystal in our DFT code (2 atoms): 28 s on 8 vCPUs (AMD EPYC).", "searches for lower electronic states, and single points in r²SCAN, PBEsol and RPBE, in our DFT code, 3 runs (110 atoms): 29 to 40 s each on one H200."]}